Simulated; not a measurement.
{"series": "H on As's site in different crystals, at a charge of 0, as a scatterer of heat", "what_changes": "the host, in order of its own conductivity", "about": "These values are gathered from the members' own records, and the series may have further members that aren't given here. A pair of members is compared in the methods that have both. The methods disagree on it if two put it in opposite orders, each by more than any stated margin, and it's otherwise too close to tell if one is within that margin. Signs are counted likewise. A percentage is null where the mean size is within the margin. Agreement between methods doesn't show that they're right.", "quantities": [{"quantity": "the thermal resistivity that 1e20 defects per cm³ add at 300 K, in m K/kW", "methods_and_checks": ["Each value is from VASP's force constants in that method, our T-matrix for one defect, and phono3py's Boltzmann equation, with our own sum over the three lowest branches. HSE06 and PBEsol take part of their force constants from r²SCAN, so the three aren't independent. Scattering by free carriers is left out, and for dopants that give them the measured added resistivity is typically four times r²SCAN's. For other impurities r²SCAN's is typically off by a factor of 1.6, either way. Both missed our pass mark of 1.5. Defects nearly always lower the conductivity, so the tally of signs says little here."], "members": [{"member": "InAs", "note": "It's rough in PBEsol, for a reason that its own record gives. In r²SCAN the guest has moved 1.4 Å off the site of the As that it replaces, so it isn't a plain substitution, and is more like an interstitial beside a vacancy.", "r²SCAN": 52.5, "HSE06": 50.5, "PBEsol": 60.6}, {"member": "GaAs", "note": "It's rough in every method, for a reason that its own record gives. In r²SCAN the guest has moved 1.0 Å off the site of the As that it replaces, so it isn't a plain substitution, and is more like an interstitial beside a vacancy.", "r²SCAN": 51.4, "HSE06": 47.4, "PBEsol": 39.1}, {"member": "AlAs", "note": "In r²SCAN the guest has moved 1.4 Å off the site of the As that it replaces, so it isn't a plain substitution, and is more like an interstitial beside a vacancy.", "r²SCAN": 27.0, "HSE06": 26.2, "PBEsol": 31.8}, {"member": "BAs", "note": "In r²SCAN the guest has moved 1.0 Å off the site of the As that it replaces, so it isn't a plain substitution.", "r²SCAN": 9.8, "HSE06": 9.71, "PBEsol": 9.99}], "agreement": {"all methods": {"on_each_member's_sign": {"agree": 4, "disagree": 0}, "on_each_pair's_order": {"agree": 6, "disagree": 0}}, "HSE06 against r²SCAN": {"on_each_member's_sign": {"agree": 4, "disagree": 0}, "on_each_pair's_order": {"agree": 6, "disagree": 0}, "mean_difference": -1.72, "mean_absolute_difference_as_percent_of_the_mean_size": 4.9, "mean_absolute_difference_in_changes_between_members_as_percent_of_their_mean_size": 8.5}, "PBEsol against r²SCAN": {"on_each_member's_sign": {"agree": 4, "disagree": 0}, "on_each_pair's_order": {"agree": 6, "disagree": 0}, "mean_difference": 0.198, "mean_absolute_difference_as_percent_of_the_mean_size": 18.0, "mean_absolute_difference_in_changes_between_members_as_percent_of_their_mean_size": 43.2}}}, {"quantity": "the fall in the conductivity, as a mean over directions, at 300 K with 1e20 defects per cm³, in per cent", "methods_and_checks": ["Each value is from VASP's force constants in that method, our T-matrix for one defect, and phono3py's Boltzmann equation, with our own sum over the three lowest branches. HSE06 and PBEsol take part of their force constants from r²SCAN, so the three aren't independent. Scattering by free carriers is left out, and for dopants that give them the measured added resistivity is typically four times r²SCAN's. For other impurities r²SCAN's is typically off by a factor of 1.6, either way. Both missed our pass mark of 1.5. Defects nearly always lower the conductivity, so the tally of signs says little here."], "members": [{"member": "InAs", "note": "It's rough in PBEsol, for a reason that its own record gives. In r²SCAN the guest has moved 1.4 Å off the site of the As that it replaces, so it isn't a plain substitution, and is more like an interstitial beside a vacancy.", "r²SCAN": 57.0, "HSE06": 58.9, "PBEsol": 56.6}, {"member": "GaAs", "note": "It's rough in every method, for a reason that its own record gives. In r²SCAN the guest has moved 1.0 Å off the site of the As that it replaces, so it isn't a plain substitution, and is more like an interstitial beside a vacancy.", "r²SCAN": 68.9, "HSE06": 69.0, "PBEsol": 59.1}, {"member": "AlAs", "note": "In r²SCAN the guest has moved 1.4 Å off the site of the As that it replaces, so it isn't a plain substitution, and is more like an interstitial beside a vacancy.", "r²SCAN": 73.0, "HSE06": 72.3, "PBEsol": 69.2}, {"member": "BAs", "note": "In r²SCAN the guest has moved 1.0 Å off the site of the As that it replaces, so it isn't a plain substitution.", "r²SCAN": 93.4, "HSE06": 94.0, "PBEsol": 92.6}], "agreement": {"margin": 1.0, "all methods": {"on_each_member's_sign": {"agree": 4, "disagree": 0}, "on_each_pair's_order": {"agree": 6, "disagree": 0}}, "HSE06 against r²SCAN": {"on_each_member's_sign": {"agree": 4, "disagree": 0}, "on_each_pair's_order": {"agree": 6, "disagree": 0}, "mean_difference": 0.475, "mean_absolute_difference_as_percent_of_the_mean_size": 1.1, "mean_absolute_difference_in_changes_between_members_as_percent_of_their_mean_size": 7.3}, "PBEsol against r²SCAN": {"on_each_member's_sign": {"agree": 4, "disagree": 0}, "on_each_pair's_order": {"agree": 6, "disagree": 0}, "mean_difference": -3.7, "mean_absolute_difference_as_percent_of_the_mean_size": 5.1, "mean_absolute_difference_in_changes_between_members_as_percent_of_their_mean_size": 27.5}}}, {"quantity": "the guest's mean stiffness against being moved alone, as a change in per cent from that of the atom that it replaces", "methods_and_checks": ["Each value is from VASP's force constants in that method, our T-matrix for one defect, and phono3py's Boltzmann equation, with our own sum over the three lowest branches. HSE06 and PBEsol take part of their force constants from r²SCAN, so the three aren't independent. Scattering by free carriers is left out, and for dopants that give them the measured added resistivity is typically four times r²SCAN's. For other impurities r²SCAN's is typically off by a factor of 1.6, either way. Both missed our pass mark of 1.5."], "members": [{"member": "InAs", "note": "It's rough in PBEsol, for a reason that its own record gives. In r²SCAN the guest has moved 1.4 Å off the site of the As that it replaces, so it isn't a plain substitution, and is more like an interstitial beside a vacancy.", "r²SCAN": -79.0, "HSE06": -81.0, "PBEsol": -79.0}, {"member": "GaAs", "note": "It's rough in every method, for a reason that its own record gives. In r²SCAN the guest has moved 1.0 Å off the site of the As that it replaces, so it isn't a plain substitution, and is more like an interstitial beside a vacancy.", "r²SCAN": -60.0, "HSE06": -61.0, "PBEsol": -83.0}, {"member": "AlAs", "note": "In r²SCAN the guest has moved 1.4 Å off the site of the As that it replaces, so it isn't a plain substitution, and is more like an interstitial beside a vacancy.", "r²SCAN": -75.0, "HSE06": -76.0, "PBEsol": -75.0}, {"member": "BAs", "note": "In r²SCAN the guest has moved 1.0 Å off the site of the As that it replaces, so it isn't a plain substitution.", "r²SCAN": -50.0, "HSE06": -51.0, "PBEsol": -52.0}], "agreement": {"margin": 2.0, "all methods": {"on_each_member's_sign": {"agree": 4, "disagree": 0}, "on_each_pair's_order": {"agree": 4, "disagree": 2}}, "HSE06 against r²SCAN": {"on_each_member's_sign": {"agree": 4, "disagree": 0}, "on_each_pair's_order": {"agree": 6, "disagree": 0}, "mean_difference": -1.25, "mean_absolute_difference_as_percent_of_the_mean_size": 1.9, "mean_absolute_difference_in_changes_between_members_as_percent_of_their_mean_size": 2.9}, "PBEsol against r²SCAN": {"on_each_member's_sign": {"agree": 4, "disagree": 0}, "on_each_pair's_order": {"agree": 4, "disagree": 2}, "mean_difference": -6.25, "mean_absolute_difference_as_percent_of_the_mean_size": 9.5, "mean_absolute_difference_in_changes_between_members_as_percent_of_their_mean_size": 69.6}}}]}